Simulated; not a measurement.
{"material": "Cu(001) on Ni₂B(112) (CuAl₂ structure)", "family": "metal films on borides", "design": {"metal": "Cu(001)", "substrate": "Ni2B(112)"}, "interface": "Cu(001) on Ni₂B(112) (CuAl₂ structure)", "metal_structure": "fcc", "model": "A clean film on a clean face, at 0 K. It is strained to a common cell with at least six of its atoms to a layer, and never to a smaller one or a multiple of that, even where the two lattices match, so it usually meets the face at many different sites. The work of adhesion is the work to part them, or twice the metal's surface energy if that is less. The contact angle follows from it by the Young–Dupré equation.", "method": "r²SCAN+rVV10 with PAW at 450 eV, in the DFT code. The learned potential PET-MAD searched for the face's reconstruction and the film's placing, and DFT relaxed the lowest that it found, with the ceramic's lower half held and the film's outer layers rigid. There is no dipole correction. Each material's crystal and surface energy, and an insulator's band edges, were calculated once beforehand, and aren't among this design's timed runs.", "check_against_measurements": {"summary": "The work of adhesion was compared with published wetting, mostly read at second hand (Samsonov 1973, Passerone 2006 and 2007, and others). Nearly all is of liquid drops, whose works were divided by 0.78, the median ratio of the liquids' measured tensions to the calculated surface energies. On 18 pairs, changes were 1.21 J/m² off, against 1.36 for predicting none. All 18 were calculated to wet fully, though 13 were measured at over 90°, perhaps on oxidised faces. Each value is then twice the metal's surface energy, whatever the substrate. With one disputed pair, Cu on TiB₂, the method is no better than predicting no change. The height is unchecked. Those pairs are all on TiB₂, ZrB₂ and HfB₂, so the other borides are unchecked, as are films of Sb, Bi and compounds.", "properties": {"work of adhesion": {"bar": "missed, with an error in a change of 1.21 J/m² where at most 0.45 was allowed, and 55% of signs right where 80% were needed", "least_change_taken_as_resolved": "1.3 J/m²"}}}, "work_of_adhesion_J_per_m2": 3.74, "work_to_part_J_per_m2": 3.74, "work_to_part_before_sides_relax_J_per_m2": 4.14, "work_to_part_by_PET_MAD_J_per_m2": 3.11, "given_back_as_sides_relax_J_per_m2": {"film": 0.31, "ceramic": 0.09}, "contact_angle_degrees": 32, "metal_surface_energy_J_per_m2": 2.02, "ceramic_surface_energy_mean_of_both_faces_J_per_m2": 2.88, "first_layer_above_highest_ceramic_atom_angstrom": 1.29, "first_layer_to_nearest_ceramic_atom": {"Cu–Ni": {"least_angstrom": 2.27, "mean_angstrom": 2.39, "film_atoms": 13, "film_atoms_near_the_least": 13, "near_means_within_angstrom": 0.35}, "Cu–B": {"least_angstrom": 2.07, "mean_angstrom": 2.47, "film_atoms": 13, "film_atoms_near_the_least": 8, "near_means_within_angstrom": 0.35}}, "in_the_top_angstrom_of_a_cell_of_the_bare_face": "3 Ni and 2 B", "area_angstrom2": 84.8, "film_principal_strains": [0.0691, -0.0377], "angle_as_laid_between_film_shortest_in_plane_bond_and_face_shortest_repeat_degrees": 40.6, "k_mesh": [3, 3, 1], "crystals": ["Ni₂B is indexed in I4/mcm, with a = 4.919 Å, c = 4.199 Å, as DFT relaxed it. It started from the Crystallography Open Database's entry 1511265, which PET-MAD relaxed first."], "structure_relaxed_by_PET_MAD": {"cell_angstrom": [[-6.957, 4.063, 0.0], [-6.957, -8.126, 0.0], [0.0, 0.0, 26.074]], "elements": ["Ni", "Ni", "Ni", "Ni", "Ni", "Ni", "B", "B", "B", "Ni", "Ni", "Ni", "B", "B", "B", "Ni", "Ni", "Ni", "Ni", "Ni", "Ni", "Ni", "Ni", "Ni", "Ni", "Ni", "Ni", "B", "B", "B", "B", "B", "B", "Ni", "Ni", "Ni", "Ni", "Ni", "Ni", "Ni", "Ni", "Ni", "Ni", "Ni", "Ni", "B", "B", "B", "B", "B", "B", "Ni", "Ni", "Ni", "Ni", "Ni", "Ni", "Ni", "Ni", "Ni", "Ni", "Ni", "Ni", "B", "B", "B", "B", "B", "B", "Ni", "Ni", "Ni", "Ni", "Ni", "Ni", "Ni", "Ni", "Ni", "B", "B", "B", "Ni", "Ni", "Ni", "B", "B", "B", "Ni", "Ni", "Ni", "Cu", "Cu", "Cu", "Cu", "Cu", "Cu", "Cu", "Cu", "Cu", "Cu", "Cu", "Cu", "Cu", "Cu", "Cu", "Cu", "Cu", "Cu", "Cu", "Cu", "Cu", "Cu", "Cu", "Cu", "Cu", "Cu", "Cu", "Cu", "Cu", "Cu", "Cu", "Cu", "Cu", "Cu", "Cu", "Cu", "Cu", "Cu", "Cu", "Cu", "Cu", "Cu", "Cu", "Cu", "Cu", "Cu", "Cu", "Cu", "Cu", "Cu", "Cu", "Cu"], "positions_angstrom": [[-8.696, -3.377, 5.5], [-1.74, 0.686, 5.5], [-8.696, 0.686, 5.5], [-4.0, -4.5, 6.013], [-10.957, -4.5, 6.013], [-4.0, -0.437, 6.013], [-10.349, -2.422, 6.047], [-3.392, 1.641, 6.047], [-3.392, -2.422, 6.047], [-6.436, -4.5, 6.013], [-6.436, 3.626, 6.013], [-6.436, -0.437, 6.013], [-7.044, -2.422, 6.047], [-7.044, -6.485, 6.047], [-7.044, 1.641, 6.047], [-8.696, -1.335, 6.594], [-8.696, -5.398, 6.594], [-1.74, -1.335, 6.594], [-12.175, -2.424, 6.922], [-5.218, 1.639, 6.922], [-5.218, -2.424, 6.922], [-7.523, -3.39, 7.808], [-7.523, -7.452, 7.808], [-7.523, 0.673, 7.808], [-9.87, -3.39, 7.808], [-2.913, 0.673, 7.808], [-2.913, -3.39, 7.808], [-6.936, -1.365, 7.744], [-6.936, -5.427, 7.744], [-6.936, 2.698, 7.744], [-10.457, -1.364, 7.745], [-10.457, -5.427, 7.745], [-3.5, -1.364, 7.745], [-5.218, -4.402, 8.351], [-12.174, -4.402, 8.351], [-5.218, -0.339, 8.351], [-8.696, -1.292, 8.962], [-8.696, -5.355, 8.962], [-1.739, -1.292, 8.962], [-11.001, -2.297, 9.569], [-4.044, 1.766, 9.569], [-4.044, -2.297, 9.569], [-6.39, -6.36, 9.569], [-6.39, 1.766, 9.569], [-6.39, -2.297, 9.569], [-10.435, -0.265, 9.569], [-10.435, -4.328, 9.569], [-3.478, -0.265, 9.569], [-6.956, -0.265, 9.569], [-6.956, -4.328, 9.569], [-6.956, 3.798, 9.569], [-8.694, -3.3, 10.19], [-1.739, 0.757, 10.17], [-8.68, 0.764, 10.157], [-5.22, -4.264, 10.776], [-12.173, -4.261, 10.792], [-5.222, -0.155, 10.798], [-7.506, -1.209, 11.366], [-7.526, -5.263, 11.346], [-7.508, 2.88, 11.378], [-9.854, -1.221, 11.334], [-9.871, -5.258, 11.355], [-2.939, -1.194, 11.375], [-6.932, -3.234, 11.422], [-6.927, -7.29, 11.424], [-6.926, 0.857, 11.445], [-10.45, -3.236, 11.422], [-3.515, 0.867, 11.419], [-3.482, -3.219, 11.326], [-12.156, -2.202, 12.147], [-5.233, 1.909, 12.23], [-5.223, -2.176, 12.112], [-8.662, -3.285, 12.588], [-1.754, 0.845, 12.538], [-8.697, 0.834, 12.511], [-3.96, -4.092, 13.094], [-10.928, -4.181, 13.233], [-4.026, -0.037, 13.216], [-10.39, -2.164, 13.097], [-3.384, 1.937, 13.142], [-3.478, -2.117, 13.268], [-6.346, -4.244, 13.169], [-13.418, -4.123, 13.292], [-6.46, -0.117, 13.228], [-7.032, -2.168, 13.204], [-7.018, -6.226, 13.088], [-7.038, 1.898, 13.17], [-8.772, -1.193, 13.665], [-8.623, -5.308, 13.848], [-1.78, -1.206, 13.655], [-19.287, -3.398, 15.233], [-17.449, -1.756, 15.213], [-14.594, 0.633, 14.99], [-12.33, 1.69, 14.605], [-17.469, -5.114, 15.335], [-15.516, -3.449, 15.153], [-13.49, -1.918, 15.113], [-11.385, -0.588, 15.295], [-16.171, -7.258, 15.05], [-13.944, -5.596, 15.247], [-19.021, 0.13, 15.332], [-16.934, 1.384, 15.111], [-21.236, -5.007, 15.423], [-21.215, -3.204, 17.02], [-19.135, -1.626, 17.042], [-17.009, -0.051, 17.022], [-14.864, 1.507, 17.133], [-19.483, -5.076, 17.023], [-17.393, -3.411, 17.034], [-15.306, -1.741, 16.883], [-13.183, -0.254, 16.95], [-17.939, -6.936, 16.973], [-15.785, -5.36, 16.995], [-13.806, -3.737, 17.008], [-11.654, -2.224, 17.044], [-9.455, -0.732, 16.916], [-19.347, -3.315, 18.794], [-17.206, -1.752, 18.794], [-15.066, -0.19, 18.794], [-12.926, 1.373, 18.794], [-17.742, -5.19, 18.794], [-15.601, -3.627, 18.794], [-13.461, -2.065, 18.794], [-11.32, -0.502, 18.794], [-16.136, -7.065, 18.794], [-13.996, -5.502, 18.794], [-18.812, 0.123, 18.794], [-16.671, 1.686, 18.794], [-21.487, -4.877, 18.794], [-21.22, -3.158, 20.574], [-19.08, -1.596, 20.574], [-16.939, -0.033, 20.574], [-14.798, 1.529, 20.574], [-19.615, -5.034, 20.574], [-17.474, -3.471, 20.574], [-15.334, -1.908, 20.574], [-13.193, -0.346, 20.574], [-18.009, -6.909, 20.574], [-15.869, -5.346, 20.574], [-13.728, -3.784, 20.574], [-11.588, -2.221, 20.574], [-9.447, -0.658, 20.574]]}, "structure_relaxed_by_DFT": {"cell_angstrom": [[-6.957, 4.063, 0.0], [-6.957, -8.126, 0.0], [0.0, 0.0, 26.074]], "elements": ["Ni", "Ni", "Ni", "Ni", "Ni", "Ni", "B", "B", "B", "Ni", "Ni", "Ni", "B", "B", "B", "Ni", "Ni", "Ni", "Ni", "Ni", "Ni", "Ni", "Ni", "Ni", "Ni", "Ni", "Ni", "B", "B", "B", "B", "B", "B", "Ni", "Ni", "Ni", "Ni", "Ni", "Ni", "Ni", "Ni", "Ni", "Ni", "Ni", "Ni", "B", "B", "B", "B", "B", "B", "Ni", "Ni", "Ni", "Ni", "Ni", "Ni", "Ni", "Ni", "Ni", "Ni", "Ni", "Ni", "B", "B", "B", "B", "B", "B", "Ni", "Ni", "Ni", "Ni", "Ni", "Ni", "Ni", "Ni", "Ni", "B", "B", "B", "Ni", "Ni", "Ni", "B", "B", "B", "Ni", "Ni", "Ni", "Cu", "Cu", "Cu", "Cu", "Cu", "Cu", "Cu", "Cu", "Cu", "Cu", "Cu", "Cu", "Cu", "Cu", "Cu", "Cu", "Cu", "Cu", "Cu", "Cu", "Cu", "Cu", "Cu", "Cu", "Cu", "Cu", "Cu", "Cu", "Cu", "Cu", "Cu", "Cu", "Cu", "Cu", "Cu", "Cu", "Cu", "Cu", "Cu", "Cu", "Cu", "Cu", "Cu", "Cu", "Cu", "Cu", "Cu", "Cu", "Cu", "Cu", "Cu", "Cu"], "positions_angstrom": [[-8.696, -3.377, 5.5], [-1.74, 0.686, 5.5], [-8.696, 0.686, 5.5], [-4.0, -4.5, 6.013], [-10.957, -4.5, 6.013], [-4.0, -0.437, 6.013], [-10.349, -2.422, 6.047], [-3.392, 1.641, 6.047], [-3.392, -2.422, 6.047], [-6.436, -4.5, 6.013], [-6.436, 3.626, 6.013], [-6.436, -0.437, 6.013], [-7.044, -2.422, 6.047], [-7.044, -6.485, 6.047], [-7.044, 1.641, 6.047], [-8.696, -1.335, 6.594], [-8.696, -5.398, 6.594], [-1.74, -1.335, 6.594], [-12.175, -2.424, 6.922], [-5.218, 1.639, 6.922], [-5.218, -2.424, 6.922], [-7.523, -3.39, 7.808], [-7.523, -7.452, 7.808], [-7.523, 0.673, 7.808], [-9.87, -3.39, 7.808], [-2.913, 0.673, 7.808], [-2.913, -3.39, 7.808], [-6.936, -1.365, 7.744], [-6.936, -5.427, 7.744], [-6.936, 2.698, 7.744], [-10.457, -1.364, 7.745], [-10.457, -5.427, 7.745], [-3.5, -1.364, 7.745], [-5.218, -4.402, 8.351], [-12.174, -4.402, 8.351], [-5.218, -0.339, 8.351], [-8.696, -1.292, 8.962], [-8.696, -5.355, 8.962], [-1.739, -1.292, 8.962], [-11.001, -2.297, 9.569], [-4.044, 1.766, 9.569], [-4.044, -2.297, 9.569], [-6.39, -6.36, 9.569], [-6.39, 1.766, 9.569], [-6.39, -2.297, 9.569], [-10.435, -0.265, 9.569], [-10.435, -4.328, 9.569], [-3.478, -0.265, 9.569], [-6.956, -0.265, 9.569], [-6.956, -4.328, 9.569], [-6.956, 3.798, 9.569], [-8.693, -3.302, 10.181], [-1.742, 0.755, 10.163], [-8.685, 0.758, 10.152], [-5.218, -4.276, 10.763], [-12.174, -4.27, 10.781], [-5.222, -0.168, 10.782], [-7.514, -1.222, 11.354], [-7.53, -5.276, 11.328], [-7.514, 2.869, 11.36], [-9.854, -1.227, 11.318], [-9.864, -5.266, 11.339], [-2.936, -1.201, 11.365], [-6.94, -3.248, 11.388], [-6.938, -7.305, 11.382], [-6.939, 0.838, 11.394], [-10.439, -3.251, 11.377], [-3.505, 0.848, 11.38], [-3.484, -3.225, 11.31], [-12.156, -2.212, 12.127], [-5.236, 1.898, 12.195], [-5.228, -2.18, 12.085], [-8.672, -3.3, 12.564], [-1.754, 0.831, 12.516], [-8.697, 0.83, 12.486], [-3.98, -4.101, 13.056], [-10.945, -4.185, 13.191], [-4.042, -0.04, 13.178], [-10.392, -2.172, 13.053], [-3.382, 1.93, 13.071], [-3.481, -2.122, 13.204], [-6.348, -4.244, 13.126], [-13.402, -4.132, 13.245], [-6.453, -0.119, 13.182], [-7.031, -2.181, 13.161], [-7.025, -6.236, 13.028], [-7.04, 1.893, 13.113], [-8.772, -1.199, 13.595], [-8.625, -5.33, 13.804], [-1.777, -1.22, 13.616], [-19.305, -3.414, 15.179], [-17.473, -1.79, 15.124], [-14.594, 0.601, 14.931], [-12.34, 1.668, 14.566], [-17.48, -5.12, 15.268], [-15.519, -3.466, 15.092], [-13.475, -1.948, 15.027], [-11.385, -0.604, 15.237], [-16.197, -7.273, 14.98], [-13.93, -5.604, 15.177], [-19.006, 0.124, 15.275], [-16.918, 1.39, 15.048], [-21.259, -5.015, 15.349], [-21.22, -3.211, 16.934], [-19.134, -1.629, 16.966], [-17.01, -0.071, 16.926], [-14.863, 1.501, 17.052], [-19.494, -5.088, 16.934], [-17.394, -3.419, 16.948], [-15.297, -1.741, 16.782], [-13.184, -0.268, 16.858], [-17.947, -6.943, 16.888], [-15.783, -5.367, 16.898], [-13.804, -3.744, 16.918], [-11.648, -2.234, 16.969], [-9.46, -0.74, 16.839], [-19.349, -3.32, 18.686], [-17.209, -1.757, 18.686], [-15.068, -0.194, 18.686], [-12.928, 1.368, 18.686], [-17.744, -5.195, 18.686], [-15.603, -3.632, 18.686], [-13.463, -2.07, 18.686], [-11.322, -0.507, 18.686], [-16.139, -7.07, 18.686], [-13.998, -5.507, 18.686], [-18.814, 0.118, 18.686], [-16.674, 1.681, 18.686], [-21.49, -4.882, 18.686], [-21.222, -3.163, 20.467], [-19.082, -1.601, 20.467], [-16.941, -0.038, 20.467], [-14.801, 1.524, 20.467], [-19.617, -5.038, 20.467], [-17.476, -3.476, 20.467], [-15.336, -1.913, 20.467], [-13.196, -0.351, 20.467], [-18.012, -6.914, 20.467], [-15.871, -5.351, 20.467], [-13.731, -3.788, 20.467], [-11.59, -2.226, 20.467], [-9.45, -0.663, 20.467]]}, "run_times": ["search of a film's placings with PET-MAD (142 atoms): 213 s on 16 vCPUs (AMD EPYC).", "r²SCAN+rVV10 relaxation of a slab, 5 runs (52 to 142 atoms): 47 to 653 s each on 16 vCPUs (AMD EPYC)."]}